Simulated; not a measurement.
{"formula": "Ba3Lu2O6", "space_group": "I4/mmm", "property": "infrared spectrum", "method": {"name": "r²SCAN, from the harmonic vibrations at Γ and the Born charges", "program": "dft", "known_error": "In our tests of r²SCAN on 200 measured infrared and Raman lines of 41 crystals, half of the frequencies were within 1.6% and nine in ten within 7%, soft ones worst, but no intensity was compared with a measurement."}, "notes": ["By symmetry, the optical modes are 4A1g + B1g + 5Eg, seen in Raman spectra alone; 4A2u + 5Eu, seen in infrared spectra alone; and B2u, seen in neither.", "The lines are at their harmonic, transverse frequencies. Stability away from Γ wasn't calculated. Intensities are areas, averaged over directions and for a mole of the formula as it's written. A relative one has the largest as 100, and is null where symmetry forbids the line. Brackets give the direction of the field that is absorbed. Only the main shares of the kinetic energy are given. A line with no motion named may still stretch bonds.", "The remaining notes are on the crystal's structure and ground state.", "The gap in r²SCAN is typically 20 to 30% too narrow, by our tests."], "structure": {"cell": {"a": 4.296, "c": 21.443}, "sites": [["Ba", "2a", 0, 0, 0], ["Ba", "4e", 0, 0, 0.1825], ["Lu", "4e", 0, 0, 0.3982], ["O", "4e", 0, 0, 0.3021], ["O", "8g", 0, 0.5, 0.0838]], "relaxed_in": "r²SCAN", "starting_structure": "a calculated one, made by putting other elements into a structure from the Materials Project or the Crystallography Open Database and relaxing it with the learned potential PET-OMat"}, "values": {"infrared_active_lines": 9, "strongest_line_cm-1": 239, "its_intensity_km_per_mol": 2658, "total_intensity_km_per_mol": 7821, "highest_polar_longitudinal_frequency_cm-1": 648, "lines": [{"frequency_cm-1": 54, "symmetry": "Eg", "relative_intensity": null, "raman_active": true, "kinetic_energy": "Ba 65%, Lu 31%"}, {"frequency_cm-1": 70, "symmetry": "Eu (⊥ c)", "relative_intensity": 13, "raman_active": false, "kinetic_energy": "Ba 81%"}, {"frequency_cm-1": 86, "symmetry": "Eg", "relative_intensity": null, "raman_active": true, "kinetic_energy": "Lu 46%, O 27%, Ba 26%"}, {"frequency_cm-1": 107, "symmetry": "A2u (∥ c)", "relative_intensity": 16, "raman_active": false, "kinetic_energy": "Ba 56%, Lu 27%, O 17%"}, {"frequency_cm-1": 108, "symmetry": "Eu (⊥ c)", "relative_intensity": 14, "raman_active": false, "kinetic_energy": "Ba 60%, O 23%, Lu 16%"}, {"frequency_cm-1": 111, "symmetry": "A1g", "relative_intensity": null, "raman_active": true, "kinetic_energy": "Lu 90%"}, {"frequency_cm-1": 136, "symmetry": "A1g", "relative_intensity": null, "raman_active": true, "kinetic_energy": "Ba 100%"}, {"frequency_cm-1": 140, "symmetry": "A2u (∥ c)", "relative_intensity": 1, "raman_active": false, "kinetic_energy": "Ba 91%"}, {"frequency_cm-1": 156, "symmetry": "Eu (⊥ c)", "relative_intensity": 6, "raman_active": false, "kinetic_energy": "O 68%, Lu 23%"}, {"frequency_cm-1": 168, "symmetry": "B2u", "relative_intensity": null, "raman_active": false, "kinetic_energy": "O 100%"}, {"frequency_cm-1": 184, "symmetry": "Eg", "relative_intensity": null, "raman_active": true, "kinetic_energy": "O 81%"}, {"frequency_cm-1": 226, "symmetry": "B1g", "relative_intensity": null, "raman_active": true, "kinetic_energy": "O 100%"}, {"frequency_cm-1": 239, "symmetry": "Eu (⊥ c)", "relative_intensity": 100, "raman_active": false, "kinetic_energy": "O 88%"}, {"frequency_cm-1": 253, "symmetry": "Eg", "relative_intensity": null, "raman_active": true, "kinetic_energy": "O 91%"}, {"frequency_cm-1": 292, "symmetry": "A2u (∥ c)", "relative_intensity": 41, "raman_active": false, "kinetic_energy": "O 74%, Lu 22%"}, {"frequency_cm-1": 373, "symmetry": "A1g", "relative_intensity": null, "raman_active": true, "kinetic_energy": "O 96%"}, {"frequency_cm-1": 470, "symmetry": "Eg", "relative_intensity": null, "raman_active": true, "kinetic_energy": "O 97%", "motion": "stretches Lu–O"}, {"frequency_cm-1": 473, "symmetry": "Eu (⊥ c)", "relative_intensity": 65, "raman_active": false, "kinetic_energy": "O 97%", "motion": "stretches Lu–O"}, {"frequency_cm-1": 578, "symmetry": "A1g", "relative_intensity": null, "raman_active": true, "kinetic_energy": "O 94%", "motion": "stretches Lu–O"}, {"frequency_cm-1": 578, "symmetry": "A2u (∥ c)", "relative_intensity": 37, "raman_active": false, "kinetic_energy": "O 96%", "motion": "stretches Lu–O"}]}, "ground_state": {"method": "r²SCAN", "program": "dft", "energy_above_hull_meV_per_atom": 16, "magnetic_order": "none"}, "notes_on_the_results": {"notes": ["The Born charges, as means over directions and each element's atoms, are 2.65 for Ba, 3.35 for Lu and −2.44 for O."]}, "run_times": {"this_property": ["r²SCAN DFPT Γ-point phonons, permittivity and Born charges with their ground state (11 atoms, 100 k-points, further k-points of its own for the field's response): 1.7 min on 4 vCPUs (Intel Xeon Platinum 8488C)."]}}